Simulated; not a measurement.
{"formula": "SrCa3Mg8", "space_group": "R3m", "property": "surface energy and work function", "of": {"face": "(0 0 0 1)", "terminations": ["half a plane of Sr, with 3 Mg at 1.95 Å beneath it as cut", "half a plane of Sr, with Mg at 0.65 Å beneath it as cut"]}, "method": {"name": "r²SCAN on a slab", "program": "dft", "known_error": "In our r²SCAN tests, work functions were 0.2 eV too low on average and up to 0.7 (37 faces of 16 crystals), and five elements' mean surface energies within 21% of measurement; compounds' are untested."}, "notes": ["The surface stress is rough: in our test on one face of a metal, it went from 0.8 to 1.9 N/m with the mesh and the thickness.", "The cut leaves half of one plane on each side, and a face that ends in a whole plane can have very different values.", "The slab's two sides differ, so its energy and stress are their means, and any pair of numbers is in the order of the terminations.", "The slab is bare and stoichiometric. A learned potential (PET-OMat) chose its cut and starting positions, from which r²SCAN relaxed it, with its middle held. A reconstruction may have been missed, and no other thickness was tried."], "values": {"mean_surface_energy_J_per_m2": 0.73, "work_function_eV": [2.51, 2.93], "mean_tensile_surface_stress_averaged_over_directions_N_per_m": 0.5, "outer_atoms_move_out_from_slab_middle_A": [{"Sr": -0.07}, {"Sr": 0.09}]}, "structure": {"cell": {"a": 6.272, "c": 30.747}, "sites": [["Sr", "3a", 0, 0, 0], ["Ca", "3a", 0, 0, 0.1258], ["Ca", "3a", 0, 0, 0.4996], ["Ca", "3a", 0, 0, 0.6236], ["Mg", "3a", 0, 0, 0.3121], ["Mg", "3a", 0, 0, 0.8124], ["Mg", "9b", 0.1663, 0.8337, 0.3968], ["Mg", "9b", 0.1674, 0.8326, 0.8946]], "relaxed_in": "r²SCAN", "starting_structure": "a calculated one from the Alexandria database", "slab": {"atoms": 48, "thickness_A": 20.5, "surface_cell": {"a": 6.27, "b": 10.86, "gamma": 90.0}}}, "ground_state": {"method": "r²SCAN", "program": "dft", "energy_above_hull_meV_per_atom": 7, "magnetic_order": "none"}, "notes_on_the_results": {"notes": ["The cut breaks 17.6 Sr–Mg (3.68 to 3.71 Å), 8.8 Ca–Mg (3.75 Å), 8.8 Mg–Mg (3.17 Å) and 5.9 Sr–Ca (3.86 to 3.87 Å) bonds per nm², for the two new faces together.", "Another cut of this face gives 0.69 J/m², as the mean of its two sides."]}, "run_times": {"this_property": ["The learned potential PET-OMat, first guess at the structure, which DFT may not use (12 atoms): 9 s on 4 vCPUs (AMD EPYC).", "The learned potential PET-OMat, screening and relaxations of candidate slabs, 3 runs (at most 112 atoms): from 40 s (1 face) to 2.6 min (12 faces) on 16 vCPUs, summing to 4.5 min.", "r²SCAN relaxation in a fixed cell, 6 runs (cell with vacuum, 4 steps): from 20 s (24 atoms, 36 k-points) to 89 s (48 atoms, 24 k-points) on 16 vCPUs (AMD EPYC), summing to 4.3 min.", "r²SCAN single point, 10 runs: from 13 s (24 atoms, 81 k-points, cell with vacuum) to 2.0 min (24 atoms, 315 k-points) on 16 vCPUs (AMD EPYC), summing to 7.8 min.", "Together these used 4.4 vCPU-hours.", "These runs were for 6 cuts of its faces together."]}}